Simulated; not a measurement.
{"formula": "HfCu4Sn", "space_group": "F-43m", "property": "plasma frequency and Fermi velocity", "method": {"name": "r²SCAN", "program": "The DFT code and BoltzTraP2 26.3.1", "known_error": "In our tests on 28 metals, its plasma frequencies missed the measured ones by 13% in the median and were mostly too high, most of all in the magnets Fe and FeSn, at 1.7 and 2.6 times the measured."}, "notes": ["BoltzTraP2 interpolated the bands from 220 irreducible k-points. The sums over the Fermi surface are at 300 K, without spin–orbit coupling. The plasma frequency is Drude's, unscreened. All electrons are taken to have one mean free path λ, which isn't calculated. Correlations that make electrons heavier are left out."], "values": {"plasma_frequency_eV": 3.95, "rms_fermi_velocity_1e5_m_per_s": 3.53, "resistivity_times_mean_free_path_1e-16_ohm_m2": 12.0}, "structure": {"cell": {"a": 7.048}, "sites": [["Hf", "4a", 0, 0, 0], ["Cu", "16e", 0.6258, 0.6258, 0.6258], ["Sn", "4c", 0.25, 0.25, 0.25]], "relaxed_in": "r²SCAN", "starting_structure": "a calculated one from the Alexandria database"}, "ground_state": {"method": "r²SCAN", "program": "dft", "energy_above_hull_meV_per_atom": 114, "magnetic_order": "none"}, "notes_on_the_results": {"notes": ["On their own k-mesh, these sums have 0.70 states per eV and atom at the Fermi level."]}, "run_times": {"this_property": ["r²SCAN single point with band energies, 5 runs (6 atoms, 8×8×8 k-mesh): from 24 s (bands at 45 k-points) to 71 s (bands at 320 k-points) on 4 vCPUs (Intel Xeon), summing to 3.9 min.", "BoltzTraP2, band interpolation and Boltzmann transport, 3 runs (6 atoms, 3 bands): from 4 s (45 irreducible k-points) to 5 s (220 irreducible k-points) on 4 vCPUs (Intel Xeon), summing to 14 s.", "Together these used 17 vCPU-minutes."]}}